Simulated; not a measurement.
{"formula": "Tl3OsCl7", "space_group": "Cm", "property": "refractive index and optical absorption", "method": {"name": "r²SCAN+rVV10 by independent particles, moved to HSE06's gap, without excitons, local fields, phonons or spin–orbit coupling", "program": "dft", "known_error": "We have no test on magnets, and in our tests on 54 other crystals with direct gaps over 1.2 eV, it missed the refractive index measured below the gap by 3% on average."}, "notes": ["Spin–orbit coupling, which is left out, may change the gap and this spectrum.", "The onsets share the error of HSE06's gap. In our one test on a magnet of a 4d or 5d metal HSE06's gap was about 2 eV wider than the measured one, and in 44 magnetic insulators of 3d metals it missed by 0.7 eV on average.", "The remaining notes are on the crystal's structure and ground state.", "Without a U, the gap in r²SCAN+rVV10 of a compound with moments on an open d shell can be several times too narrow.", "The magnetic orders were compared without spin–orbit coupling, which is strong on Os, and can change which is lowest.", "r²SCAN+rVV10 can choose the wrong magnetic order, or give one to a crystal that really has none."], "caution": "Some of these results are doubtful; see the notes after them.", "values": {"refractive_index_at_long_wavelengths": 2.2, "electronic_permittivity": 4.83, "refractive_index_at_589_nm": 2.37, "refractive_index_at_589_nm_by_polarisation": {"nearly perpendicular to the bc plane": 2.17, "along b": 2.19, "at 8° from c": 2.7}, "birefringence_at_long_wavelengths": 0.136, "birefringence_at_589_nm": 0.526, "abbe_number": null, "onset_of_direct_absorption_at_1_per_μm_eV": 1.38, "onset_above_band_gap_eV": 0.11, "onset_of_direct_absorption_at_10_per_μm_eV": 2.26, "direct_absorption_at_589_nm_per_μm": 0.6, "efficiency_of_an_ideal_solar_cell_0.5_μm_thick_by_direct_absorption_percent": 25.1}, "structure": {"cell": {"a": 9.476, "b": 9.767, "c": 7.36, "beta": 112.76}, "sites": [["Tl", "2a", 0, 0, 0], ["Tl", "4b", 0.0223, 0.2545, 0.4435], ["Os", "2a", 0.5132, 0, 0.9332], ["Cl", "2a", 0.372, 0, 0.1359], ["Cl", "2a", 0.6519, 0, 0.7301], ["Cl", "2a", 0.9593, 0, 0.6062], ["Cl", "4b", 0.1769, 0.3288, 0.1234], ["Cl", "4b", 0.3563, 0.1715, 0.739]], "relaxed_in": "r²SCAN+rVV10", "starting_structure": "a calculated one from the Alexandria database"}, "ground_state": {"method": "r²SCAN+rVV10", "program": "dft", "energy_above_hull_meV_per_atom": 86, "magnetic_order": "antiferromagnetic"}, "notes_on_the_results": {"notes": ["Every transition is moved up by 1.01 eV, which makes the least direct gap 1.38 eV, as in HSE06. The band gap in HSE06 is 1.27 eV, and without phonons nothing is absorbed between the two.", "The transition across r²SCAN+rVV10's least direct gap is forbidden or nearly so: its Kane energy 2|p|²/m is under 0.01 eV. No transition at that point up to 3.0 eV higher has a mean Kane energy of 1 eV.", "Some polarisation reaches 1 per μm at 1.38 eV, and at 1.49 eV all of them do, a spread of 0.10 eV. The first polarisation lies along b and the last at 26° from a, 90° apart.", "Up to 8 eV, the mean ε₂, smoothed by 0.1 eV, has 6 peaks, of which the lowest in energy and the most prominent are 1.2 at 1.5 eV, 2.4 at 2.3 eV, 4.9 at 6.0 eV and 6.6 at 7.5 eV.", "Light of 589 nm lies above the direct gap, so the index there is the real part of a complex one, which we haven't tested and which can change fast with the wavelength. The mean index doesn't rise from 656 nm to 486, where it is 2.36 and 2.27, so it has no Abbe number.", "Sunlight (AM1.5G) offers 36.7 mA/cm² above the band gap of 1.27 eV, of which a film 500 nm thick on a mirror, with no reflection at its front, absorbs 28.2 by direct transitions. With only the radiative loss of a perfect absorber with that gap, a film's efficiency would be 25.1%. That is as uncertain as the absorption near the edge.", "The shift exceeds the gap that it corrects, so the strength of the absorption near the edge is uncertain. Where that absorption is strong, the index is uncertain too, even at long wavelengths. In a magnet one shift for all transitions is crude, and those within an ion's own shell, which colour many such crystals, are missing. With Tl, spin–orbit coupling could lower the edge by anything from almost nothing to about 1.2 eV, and no value from this spectrum is corrected for that. If p, d or f levels of Tl and Os form a band edge, spin–orbit coupling mixes them, which can brighten a weak or forbidden transition, though not one that parity forbids, and can shrink the spread between polarisations.", "The remaining notes are on the crystal's structure and ground state.", "The crystal's relaxation moved far from the starting structure."]}, "run_times": {"this_property": ["HSE06 single point with band energies (22 atoms, 18 k-points, bands at 5 k-points, spin-polarised): 2.1 min on 32 vCPUs (Intel Xeon).", "r²SCAN+rVV10 single point with independent-particle optics (22 atoms, 192 k-points, 225 bands, k·p interpolation between the k-points, spin-polarised): 9.3 min on 16 vCPUs (Intel Xeon).", "r²SCAN+rVV10 single point with independent-particle optics (22 atoms, 192 k-points, 1 k-point for the optics, 39 empty bands, spin-polarised): 7.0 min on 16 vCPUs (Intel Xeon).", "Together these used 5.5 vCPU-hours."]}}